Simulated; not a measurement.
{"formula": "Y9Al5S21", "space_group": "R3", "property": "electric field gradients and quadrupole couplings", "method": {"name": "r²SCAN", "program": "dft", "known_error": "In our tests on 74 crystals, 83 quadrupole couplings of various elements lay typically 10% from the measured ones, and within 25% four times in five, though small ones can be far off."}, "notes": ["The gradients are for atoms at rest. Vzz is the tensor's principal value of largest size. A coupling is the size of eQVzz/h, for the isotope's tabulated quadrupole moment Q (Stone, IAEA, INDC(NDS)-0833, 2021). A site's number counts its element's sites in the structure's order.", "The remaining notes are on the crystal's structure and ground state.", "The gap in r²SCAN is typically 20 to 30% too narrow, by our tests."], "caution": "Some of these results are doubtful; see the notes after them.", "structure": {"cell": {"a": 16.695, "c": 18.307}, "sites": [["Y", "9b", 0.0202, 0.8254, 0], ["Y", "9b", 0.0244, 0.8196, 0.3226], ["Y", "9b", 0.0294, 0.826, 0.6604], ["Y", "9b", 0.1531, 0.4622, 0.4886], ["Y", "9b", 0.1565, 0.466, 0.8291], ["Y", "9b", 0.1611, 0.4689, 0.1654], ["Al", "3a", 0, 0, 0.212], ["Al", "3a", 0, 0, 0.3939], ["Al", "3a", 0, 0, 0.7108], ["Al", "3a", 0, 0, 0.8933], ["Al", "9b", 0.0014, 0.3383, 0.6864], ["Al", "9b", 0.0043, 0.6682, 0.5197], ["S", "9b", 0.0002, 0.3347, 0.8982], ["S", "9b", 0.001, 0.6689, 0.7315], ["S", "9b", 0.0103, 0.4598, 0.4033], ["S", "9b", 0.0105, 0.886, 0.4574], ["S", "9b", 0.0112, 0.8921, 0.7965], ["S", "9b", 0.0129, 0.8847, 0.1438], ["S", "9b", 0.0184, 0.4659, 0.74], ["S", "9b", 0.0238, 0.4625, 0.0708], ["S", "9b", 0.119, 0.0113, 0.2976], ["S", "9b", 0.1235, 0.0086, 0.9571], ["S", "9b", 0.1252, 0.7824, 0.9066], ["S", "9b", 0.1293, 0.0151, 0.6427], ["S", "9b", 0.1292, 0.7723, 0.2376], ["S", "9b", 0.1331, 0.7816, 0.5699]], "relaxed_in": "r²SCAN", "starting_structure": "a calculated one from the Materials Project"}, "values": {"sites": {"Y1": {"Vzz_1e21_V_per_m2": -4.94, "asymmetry": 0.28}, "Y2": {"Vzz_1e21_V_per_m2": -6.03, "asymmetry": 0.18}, "Y3": {"Vzz_1e21_V_per_m2": -5.84, "asymmetry": 0.55}, "Y4": {"Vzz_1e21_V_per_m2": -5.7, "asymmetry": 0.23}, "Y5": {"Vzz_1e21_V_per_m2": -6.11, "asymmetry": 0.31}, "Y6": {"Vzz_1e21_V_per_m2": -5.24, "asymmetry": 0.7}, "Al1": {"Vzz_1e21_V_per_m2": 0.198, "asymmetry": 0.0, "Vzz_axis": "along c", "isotope": "27Al", "quadrupole_coupling_size_MHz": 0.701, "highest_NQR_line_MHz": 0.21}, "Al2": {"Vzz_1e21_V_per_m2": 1.39, "asymmetry": 0.0, "Vzz_axis": "along c", "isotope": "27Al", "quadrupole_coupling_size_MHz": 4.91, "highest_NQR_line_MHz": 1.47}, "Al3": {"Vzz_1e21_V_per_m2": 0.195, "asymmetry": 0.0, "Vzz_axis": "along c", "isotope": "27Al", "quadrupole_coupling_size_MHz": 0.69, "highest_NQR_line_MHz": 0.207}, "Al4": {"Vzz_1e21_V_per_m2": 1.36, "asymmetry": 0.0, "Vzz_axis": "along c", "isotope": "27Al", "quadrupole_coupling_size_MHz": 4.82, "highest_NQR_line_MHz": 1.45}, "Al5": {"Vzz_1e21_V_per_m2": -0.46, "asymmetry": 0.74, "Vzz_axis": "at 26° to its shortest bond (to S)", "isotope": "27Al", "quadrupole_coupling_size_MHz": 1.63, "highest_NQR_line_MHz": 0.449}, "Al6": {"Vzz_1e21_V_per_m2": 0.38, "asymmetry": 0.81, "Vzz_axis": "at 75° to its shortest bond (to S)", "isotope": "27Al", "quadrupole_coupling_size_MHz": 1.33, "highest_NQR_line_MHz": 0.364}, "S1": {"Vzz_1e21_V_per_m2": 4.33, "asymmetry": 0.08, "isotope": "33S", "quadrupole_coupling_size_MHz": 7.27, "highest_NQR_line_MHz": 3.64}, "S2": {"Vzz_1e21_V_per_m2": 4.32, "asymmetry": 0.11, "isotope": "33S", "quadrupole_coupling_size_MHz": 7.25, "highest_NQR_line_MHz": 3.63}, "S3": {"Vzz_1e21_V_per_m2": 2.64, "asymmetry": 0.43, "isotope": "33S", "quadrupole_coupling_size_MHz": 4.43, "highest_NQR_line_MHz": 2.28}, "S4": {"Vzz_1e21_V_per_m2": 3.58, "asymmetry": 0.84, "isotope": "33S", "quadrupole_coupling_size_MHz": 6.0, "highest_NQR_line_MHz": 3.33}, "S5": {"Vzz_1e21_V_per_m2": 2.85, "asymmetry": 0.54, "isotope": "33S", "quadrupole_coupling_size_MHz": 4.78, "highest_NQR_line_MHz": 2.5}, "S6": {"Vzz_1e21_V_per_m2": 4.44, "asymmetry": 0.78, "isotope": "33S", "quadrupole_coupling_size_MHz": 7.45, "highest_NQR_line_MHz": 4.09}, "S7": {"Vzz_1e21_V_per_m2": 1.87, "asymmetry": 0.94, "isotope": "33S", "quadrupole_coupling_size_MHz": 3.14, "highest_NQR_line_MHz": 1.78}, "S8": {"Vzz_1e21_V_per_m2": 2.67, "asymmetry": 0.33, "isotope": "33S", "quadrupole_coupling_size_MHz": 4.49, "highest_NQR_line_MHz": 2.28}, "S9": {"Vzz_1e21_V_per_m2": 2.74, "asymmetry": 0.54, "isotope": "33S", "quadrupole_coupling_size_MHz": 4.59, "highest_NQR_line_MHz": 2.4}, "S10": {"Vzz_1e21_V_per_m2": 3.71, "asymmetry": 0.71, "isotope": "33S", "quadrupole_coupling_size_MHz": 6.22, "highest_NQR_line_MHz": 3.36}, "S11": {"Vzz_1e21_V_per_m2": 2.61, "asymmetry": 0.34, "isotope": "33S", "quadrupole_coupling_size_MHz": 4.37, "highest_NQR_line_MHz": 2.23}, "S12": {"Vzz_1e21_V_per_m2": 4.58, "asymmetry": 0.77, "isotope": "33S", "quadrupole_coupling_size_MHz": 7.69, "highest_NQR_line_MHz": 4.21}, "S13": {"Vzz_1e21_V_per_m2": 2.88, "asymmetry": 0.41, "isotope": "33S", "quadrupole_coupling_size_MHz": 4.83, "highest_NQR_line_MHz": 2.48}, "S14": {"Vzz_1e21_V_per_m2": 1.66, "asymmetry": 0.11, "isotope": "33S", "quadrupole_coupling_size_MHz": 2.79, "highest_NQR_line_MHz": 1.4}}}, "ground_state": {"method": "r²SCAN", "program": "dft", "energy_above_hull_meV_per_atom": 7, "magnetic_order": "none"}, "notes_on_the_results": {"notes": ["By Löwdin's projections, Al2's p orbital along the axis of Vzz holds 0.55 electrons, and the two across it 0.59 each on average; Al4's p orbital along the axis of Vzz holds 0.55 electrons, and the two across it 0.59 each on average; Al5's p orbital along the axis of Vzz holds 0.57 electrons, and the two across it 0.55 each on average. These counts move charge from anions to cations, so they compare only between sites with like neighbours, and to about 0.03 electron. In our tests an imbalance of under 0.2 electron followed the gradient poorly.", "Where the asymmetry is near 1, Vzz's sign and axis say little."]}, "run_times": {"this_property": ["r²SCAN single point with electric field gradients (70 atoms, 32 k-points): 27 s on 16 vCPUs (AMD EPYC).", "r²SCAN single point (70 atoms, 32 k-points): 53 s on 16 vCPUs (AMD EPYC).", "Together these used 21 vCPU-minutes."]}}